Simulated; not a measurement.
{"formula": "ZrFe2", "space_group": "P6_3/mmc", "property": "magnetic ground state among collinear orders", "method": {"name": "r²SCAN", "program": "dft", "known_error": "On metals of V to Ni other than oxides and halides in our tests, it told rightly whether a magnet has a net moment or is an antiferromagnet in 82 of 96, made strong magnets' net moments 14% too large on average, and gave moments to 13 of 22 that have no magnetic order. Its competing phases and elements may have used any of our builds. Put on one zero, their energies agreed within 0.13 meV per atom in nine of ten, but about one magnetic run in fifty ended in another state."}, "notes": ["The moments are spins alone, and a site's is that within a sphere whose radius is about 0.4 of its atom's shortest bond.", "A label such as Fe1 counts that element's sites, in the structure's order.", "The polarisation is averaged over about 0.1 eV.", "Moments that are too large can reverse the polarisation's sign, as they do in iron.", "A crystal with this formula and space group has been made, but this one began from another, predicted structure, and needn't have the same arrangement of atoms.", "In our tests r²SCAN made most magnetic metals' net moments too large, a few by over half. A weak moment can be several times too large, and even a large one may not be real."], "caution": "Some of these results are doubtful; see the notes after them.", "values": {"magnetic_order": "ferrimagnetic", "kind_of_order_is_decided_in_this_method": true, "net_moment_μB_per_formula_unit": 3.65, "magnetisation_T": 0.95, "site_moments_μB": {"Zr": -0.72, "Fe1": 2.63, "Fe2": 2.56}, "spin_polarisation_at_fermi_level_percent": 14, "list_of_orders": [{"order": "parallel spins on Fe1 and Fe2 with Zr opposed", "energy_meV_per_magnetic_atom": 0}, {"order": "spins opposed in none of the Fe1–Fe2 pairs at 2.51 Å, 1/3 of the Fe2–Fe2 pairs at 2.52 Å and 1/3 at 4.35 Å", "energy_meV_per_magnetic_atom": 132}, {"order": "spins opposed in half of the Fe1–Fe2 pairs at 2.51 Å, none of the Fe2–Fe2 pairs at 2.52 Å and half at 4.35 Å", "energy_meV_per_magnetic_atom": 153}, {"order": "spins opposed in all of the Fe1–Fe2 pairs at 2.51 Å, none of the Fe2–Fe2 pairs at 2.52 Å and none at 4.35 Å", "energy_meV_per_magnetic_atom": 319}]}, "measured": ["Measured on ZrFe2 (Fd-3m): net moment 1.15 μB/atom (at 4.2 K, from the saturation magnetisation, on a single crystal).", "Measured on ZrFe2 (Fd-3m): ordered moment -0.32 μB (single crystal, for Zr, 4.2 K, polarized and unpolarized neutron diffraction).", "Measured on ZrFe2 (Fd-3m): ordered moment 0.32 μB (for Zr, opposite to the moments of iron, at 4.2 K, by polarised neutron diffraction, on a single crystal).", "Measured on Fe2Zr (cubic Laves, Fd-3m): saturation moment per atom 1.04 μB (polycrystal, 4.2 K, saturation magnetization).", "Measured on ZrFe2 (MgCu2 type, Fd-3m): saturation moment per atom 1.03 μB.", "Measured on ZrFe2 (C15, Fd-3m): saturation moment per atom 1.07 μB.", "Measured on Fe2Zr (C15, Fd-3m): saturation moment per atom 1.07 μB (4.2 K)."], "structure": {"cell": {"a": 5.036, "c": 8.194}, "sites": [["Zr", "4f", "1/3", "2/3", 0.061], ["Fe", "2a", 0, 0, 0], ["Fe", "6h", 0.8329, 0.6658, 0.25]], "relaxed_in": "r²SCAN", "starting_structure": "a calculated one from the Alexandria database"}, "ground_state": {"method": "r²SCAN", "program": "dft", "energy_above_hull_meV_per_atom": 0}, "notes_on_the_results": {"notes": ["By their coarse meshes of k-points, the list's energies can be several meV off.", "This is the lowest state found from 12 collinear starts. The list's distances and energies, per Fe, are from rougher runs with fewer k-points, on the structure relaxed from parallel spins. With the two compared states relaxed and with the full k-points, the best other state whose large spins aren't parallel lies 126 meV per Fe higher. The list leaves out further states, from +164 up."]}}